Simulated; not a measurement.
{"formula": "BaSi7P10", "space_group": "P1", "property": "point defect", "of": {"defect": "K on Ba's site"}, "method": {"name": "HSE06 supercell at one k-point, with the atoms held where r²SCAN left them after a search in PBEsol, and corrected for its size", "program": "VASP 6.6.1, with our DFT code for the band gap and the permittivities, and pydefect 0.10.1 for the correction", "known_error": "Only two deep acceptors' levels were checked, which were 0.06 and 0.13 eV deeper than measured; it binds localised holes less deeply than our study in r²SCAN, by up to 2 eV in the widest gaps."}, "notes": ["Charges from +1 to −1 were calculated, in a supercell of 54 atoms whose images lie 9.6 Å apart. There, at one mean-value k-point, away from Γ, VASP relaxed nine defect structures with PBEsol, and then, with r²SCAN, the best at each charge that the defect held. A relaxation stops, often at its first step in the second functional, once it is predicted to gain under 4 meV more in the first or 8 meV in the second, and that gain is counted. One that runs out of steps may have up to 50 meV left. The size correction (after Kumagai and Oba) uses a static permittivity of 13.2 to 14.4 by axis.", "Only the nearest neighbours are listed, so longer bonds may be left out."], "caution": "Some of these results are doubtful; see the notes after them.", "values": {"host_band_gap_eV": 1.38, "stable_charges": [0, -1], "further_charges_may_be_stable": true, "transition_levels": [{"charges": "0/-1", "above_valence_band_eV": null, "below_conduction_band_eV": null}]}, "structure": {"cell": {"a": 6.218, "b": 8.157, "c": 8.203, "alpha": 106.8, "beta": 98.75, "gamma": 105.32}, "sites": [["Ba", "1a", -0.002, 0.0011, 0.0004], ["Si", "1a", 0.0407, 0.825, 0.4482], ["Si", "1a", 0.2354, 0.586, 0.0878], ["Si", "1a", 0.4145, 0.2986, 0.7394], ["Si", "1a", 0.4861, 0.6427, 0.5236], ["Si", "1a", 0.5692, 0.0114, 0.3634], ["Si", "1a", 0.6651, 0.3833, 0.1722], ["Si", "1a", 0.9463, 0.4645, 0.6196], ["P", "1a", 0.1008, 0.3566, 0.8182], ["P", "1a", 0.2087, 0.7265, 0.6459], ["P", "1a", 0.2784, 0.092, 0.4575], ["P", "1a", 0.3527, 0.4327, 0.2535], ["P", "1a", 0.4493, 0.8453, 0.0837], ["P", "1a", 0.5436, 0.1678, 0.9136], ["P", "1a", 0.6659, 0.554, 0.7262], ["P", "1a", 0.7554, 0.9069, 0.5576], ["P", "1a", 0.8352, 0.255, 0.3486], ["P", "1a", 0.9178, 0.6393, 0.1659]], "relaxed_in": "r²SCAN", "starting_structure": "a calculated one from the Open Quantum Materials Database"}, "ground_state": {"method": "r²SCAN", "program": "our DFT code", "energy_above_hull_meV_per_atom": 0, "magnetic_order": "none"}, "notes_on_the_results": {"notes": ["VASP then ran HSE06 on three of the defect's structures and on the perfect cell, with the atoms held. Those are the states that were stable in r²SCAN or might become so, and the hybrid hasn't tested any other charge. The valence-band top is the perfect cell's highest level, moved by r²SCAN's step from its k-point to the true top, and the gap of 1.4 eV is HSE06's by our DFT code.", "A carrier is widely spread in the hybrid. In so small a cell its exchange with itself and the size correction then make its level too deep, so that isn't settled. In our tests such acceptors came out 0.15 to 0.35 eV deeper than measured.", "As the Fermi level rises through the gap, the defect's charge goes from 0 to −1. (0/−1) isn't settled, and came out 0.37 eV above the valence-band top and 1.01 eV below the conduction-band bottom. No positive state was found to be stable in the gap (but no starting structure put a second hole into the first one's distortion).", "Counting from the valence-band top, the study from r²SCAN's energies, in the same gap, has (0/−1) at 0.36 eV. That study's energy at a charge of 0 isn't plain r²SCAN's, whose self-interaction tends to spread a carrier. The trapped hole's energy is taken from its orbital, as calculated in the same structure without that carrier.", "At a charge of −1, it has 12 P at 3.44 to 3.74 Å and 1 Si at 4.19 Å, where Ba had 12 P at 3.43 to 3.76 Å and 1 Si at 4.21 Å. At a charge of 0, with one unpaired electron and 57% of the atoms' spin on one P, it has 12 P at 3.45 to 3.90 Å and 3 Si at 4.16 to 4.20 Å, where Ba had 12 P at 3.43 to 3.76 Å and 3 Si at 4.21 to 4.29 Å.", "At a charge of 0 a carrier has a wide orbital, which in so small a cell gains up to 0.12 eV too much by exchange with itself, so it may be bound that much less. With self-interaction taken out, the study in r²SCAN traps a hole 0.36 eV from the valence-band top, at a charge of 0. Methods can differ by half an eV or more on such a carrier, even on one structure.", "The remaining notes are on the crystal's structure and ground state.", "At its size, the gap in r²SCAN is typically 20 to 40% too narrow, by our tests, and can be under half the real one."]}, "run_times": {"this_property": ["Our DFT code, r²SCAN single point (18 atoms, 36 k-points): 16 s on 4 vCPUs (AMD EPYC).", "Our DFT code, HSE06 single point with band energies (18 atoms, 45 k-points, bands at 5 k-points): 11 min on 32 vCPUs (AMD EPYC).", "Our DFT code, r²SCAN single point with band energies (18 atoms, 60 k-points, bands at 4 k-points): 9 s on 16 vCPUs (AMD EPYC).", "Our DFT code, r²SCAN DFPT Γ-point phonons, permittivity and Born charges with their ground state (18 atoms, 80 k-points, further k-points of its own for the field's response): 3.5 min on 16 vCPUs (AMD EPYC).", "pydefect, finite-size charge corrections, 14 runs: 2 to 3 s each on 4 vCPUs, summing to 33 s.", "Its runs, timed or not, include those on the perfect crystal, and the semilocal search for the defect's structures."]}}